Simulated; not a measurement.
{"fragment": "CH3CH2CH3", "formula": "C3H8", "face": "MnP-type RhSi(011)", "about": "Part of a network of reactions for the thermal atomic layer deposition of RhSi on itself. The slab was cut from the crystal at rev-vdW-DF2's lattice (a = 5.570, b = 3.107, c = 6.393 Å), and is 7.0 Å thick, with its lowest 50% of atoms held and Si outermost. In rev-vdW-DF2 it had the lowest surface energy of 38 endings of 9 low-index faces that aren't polar, each in its smallest cell, at chemical potentials midway between those of the film's equilibria with its two neighbouring solids. In rev-vdW-DF2's tests of this slab with Cl, CO and an adatom, a finer k-mesh than the energies' moved an energy of adsorption by up to 0.02 eV (1.2%), and more held layers by 0.05 eV (3.8%), where the percentages are of those energies' mean size. The film is taken to be this form of the crystal, though it may grow in another, or be amorphous.", "method": "Plane-wave PAW DFT. rev-vdW-DF2 made the structures and vibrations, from starts that learned potentials proposed, and r²SCAN+rVV10, optB88-vdW and RPBE are single points on those structures. optB88-vdW is close kin to rev-vdW-DF2, so their agreement shows little, and RPBE has no dispersion, so it binds large fragments too weakly. A star marks what is adsorbed. Each fragment is alone in its cell on a clean face, where a film that grows is crowded and rough. Energies are electronic, with no zero-point energy unless they say so. The slab is Rh48Si48, with its lowest 48 atoms held, in a cell of 1.58 nm² by 25 Å, with a dipole correction. Its k-mesh is 2×2 shifted for structures and 2×2 shifted for energies, which are extrapolated from a Gaussian smearing of 0.2 eV. Each energy had a search for lower electronic states. rev-vdW-DF2's also tested for a magnet, and the other methods have spin only where it found one. Free molecules and solids were relaxed in rev-vdW-DF2 too, in cells and meshes of their own, and each method has one cutoff for them and the slab. Atoms count as bonded within 1.22 times the sum of their covalent radii plus 0.1 Å, and hollows of different stacking aren't told apart. Wavenumbers are with the slab held still, so by the reduced mass the stretch of a bond to one of its atoms is too low, by up to about half where that atom is much the lighter.", "search": "The learned potential PET-MAD relaxed 112 starts, which were made by docking it at random sites. It then tried 64 changes to the lowest. Another learned potential relaxed 144 more starts. DFT relaxed 5 of the proposed structures.", "known_errors": ["Against 9 binding energies of H, O and small molecules on Ru, Rh and Ir, derived from measurements, the mean absolute error was 0.33 eV (29% of the mean size) in rev-vdW-DF2, 0.49 (43%) in r²SCAN+rVV10, 0.33 (29%) in optB88-vdW and 0.29 (25%) in RPBE. In rev-vdW-DF2, all of them were too strong. RPBE's error is mostly that of NH₃ and two alkanes, which it binds too weakly or not at all. In rev-vdW-DF2, 7 differences between them of over 0.2 eV (0.61 on average) were 25% off, and 100% had the right sign. So rev-vdW-DF2 missed our pass mark (0.2 eV and 25%, with differences under 50% off and 85% right in sign). Trends between faces are barely tested. No measured case had a halogen, a precursor or a large ligand, or was on Mo or a compound.", "A random 75 early fragments were searched again, about three times as hard and from another seed. In rev-vdW-DF2 that found a state over 0.1 eV lower (3% of a mean formation energy) in 6 of them, by at most 0.8 eV. The larger ones among them had had about 50 to 65 starts on PET-MAD, where later ones have 112."], "adsorption_energy_eV": {"reaction": "CH3CH2CH3(g) → CH3CH2CH3*", "rev-vdW-DF2": -0.36, "r²SCAN+rVV10": -0.41, "optB88-vdW": -0.44, "RPBE": 0.2, "range": "0.64 eV, 182% of their mean size (0.08 eV without RPBE)", "signs": "differ, but only by RPBE's"}, "formation_energy_eV": {"reaction": "3 CH4(g) → CH3CH2CH3* + 2 H2(g)", "rev-vdW-DF2": 0.97, "r²SCAN+rVV10": 1.1, "optB88-vdW": 0.9, "RPBE": 1.8, "range": "0.90 eV, 75% of their mean size (0.20 eV without RPBE)", "signs": "agree"}, "desorption": {"about": "Whole, by detailed balance with an ideal gas, assuming that every collision sticks with no barrier, on 15 sites a nm². It may react sooner. The adsorbate's atoms vibrate harmonically on a rigid slab, with imaginary modes and those under 50 cm⁻¹ raised to that, which understates the entropy of what is loosely bound.", "°C": [200, 300, 400], "rev-vdW-DF2_zero_point_change_on_adsorbing_eV": -0.01, "free_energy_of_adsorption_at_10_Pa_eV": {"rev-vdW-DF2": [0.7, 0.91, 1.12], "r²SCAN+rVV10": [0.66, 0.87, 1.08], "optB88-vdW": [0.62, 0.83, 1.04]}, "log10_rate_constant_per_s": {"rev-vdW-DF2": [11.6, 12.1, 12.4], "r²SCAN+rVV10": [11.1, 11.7, 12.1], "optB88-vdW": [10.7, 11.4, 11.8], "range": [0.9, 0.7, 0.6]}, "unbound_at_this_structure_or_too_weakly_bound_for_a_rate_in": ["RPBE"]}, "in_rev-vdW-DF2": {"bonded": "no bond to the slab", "bonds_to_the_slab_Å": "none, and the nearest contact is 2.31 Å", "own_bonds_Å": {"C1–C5": 1.52, "C5–C8": 1.52}, "bader_charge_e": -0.02, "bader_charges_e": {"C1": 0.03, "C5": 0.06, "C8": 0.02}, "work_function_eV": {"clean": 4.84, "with_it": 4.71}, "largest_move_of_a_slab_atom_Å": 0.02, "wavenumbers_cm-1": "12i 40 48 69 79 110 225 272 363 720 861 874 900 1046 1140 1161 1241 1307 1345 1365 1387 1425 1434 1444 1447 2724 2911 2927 2937 2972 2986 2994 2996", "structure_Å": "C1 0.00 0.00 3.19; H2 -0.24 1.04 2.90; H3 0.15 -0.02 4.28; H4 0.96 -0.26 2.72; C5 -1.09 -0.97 2.77; H6 -1.21 -0.91 1.66; H7 -2.07 -0.67 3.19; C8 -0.80 -2.42 3.14; H9 -0.74 -2.55 4.23; H10 0.17 -2.74 2.72; H11 -1.57 -3.10 2.75"}, "run_times": ["a search for a fragment's poses with the learned potential PET-MAD (107 atoms): 550 s on 16 vCPUs (AMD EPYC).", "relaxations with a learned potential, and not DFT (107 atoms): 24 s on one shared H100.", "rev-vdW-DF2 relaxation of a slab, 6 runs (96 to 107 atoms): 34 to 476 s each on 16 vCPUs (AMD EPYC).", "rev-vdW-DF2 single point on a slab, with a search for lower electronic states, 3 runs (96 to 107 atoms): 30 to 427 s each on 16 vCPUs (AMD EPYC).", "r²SCAN+rVV10 single point on a slab, with a search for lower electronic states, 2 runs (96 to 107 atoms): 138 to 249 s each on 16 vCPUs (AMD EPYC).", "optB88-vdW single point on a slab, with a search for lower electronic states, 2 runs (96 to 107 atoms): 26 to 50 s each on 16 vCPUs (AMD EPYC).", "RPBE single point on a slab, with a search for lower electronic states, 2 runs (96 to 107 atoms): 19 to 28 s each on 16 vCPUs (AMD EPYC).", "rev-vdW-DF2 force constants of an adsorbate by finite differences in the DFT code, 2 runs (107 atoms): 722 to 817 s each on 16 vCPUs (AMD EPYC)."]}